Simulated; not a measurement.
{"formula": "ScTa2S4", "space_group": "Imm2", "property": "electric field gradients and quadrupole couplings", "method": {"name": "r²SCAN", "program": "dft", "known_error": "In our tests on 74 crystals, 83 quadrupole couplings of various elements lay typically 10% from the measured ones, and within 25% four times in five, though small ones can be far off."}, "notes": ["The gradients are for atoms at rest. Vzz is the tensor's principal value of largest size. A coupling is the size of eQVzz/h, for the isotope's tabulated quadrupole moment Q (Stone, IAEA, INDC(NDS)-0833, 2021). A site's number counts its element's sites in the structure's order.", "Spin–orbit coupling is left out, which can move the gradients at and beside Ta. In our tests it moved some heavy elements' by next to nothing, and Bi's in Bi₂Se₃ by over half."], "caution": "Some of these results are doubtful; see the notes after them.", "structure": {"cell": {"a": 3.312, "b": 13.475, "c": 5.761}, "sites": [["Sc", "2a", 0, 0, 0], ["Ta", "4d", 0, 0.2494, 0.0196], ["S", "4d", 0, 0.134, 0.6837], ["S", "4d", 0, 0.3699, 0.6884]], "relaxed_in": "r²SCAN", "starting_structure": "a calculated one, made by putting other elements into a structure from the Materials Project or the Crystallography Open Database and relaxing it with the learned potential PET-OMat"}, "values": {"sites": {"Sc": {"Vzz_1e21_V_per_m2": -2.11, "asymmetry": 0.57, "Vzz_axis": "along b", "isotope": "45Sc", "quadrupole_coupling_size_MHz": 11.2, "highest_NQR_line_MHz": 2.32}, "Ta": {"Vzz_1e21_V_per_m2": -9.46, "asymmetry": 0.41, "isotope": "181Ta", "quadrupole_coupling_size_MHz": 725, "highest_NQR_line_MHz": 153}, "S1": {"Vzz_1e21_V_per_m2": 1.32, "asymmetry": 0.66, "isotope": "33S", "quadrupole_coupling_size_MHz": 2.21, "highest_NQR_line_MHz": 1.18}, "S2": {"Vzz_1e21_V_per_m2": -1.99, "asymmetry": 0.3, "isotope": "33S", "quadrupole_coupling_size_MHz": 3.35, "highest_NQR_line_MHz": 1.7}}}, "ground_state": {"method": "r²SCAN", "program": "dft", "energy_above_hull_meV_per_atom": 101, "magnetic_order": "none"}, "notes_on_the_results": {"notes": ["At Ta, S1 and S2, a coarser mesh of k-points may change the gradient by up to a quarter, or by 0.04 × 10²¹ V/m² where it is small."]}, "run_times": {"this_property": ["r²SCAN single point with electric field gradients, 2 runs (7 atoms): 12 s (1,600 k-points) and 20 s (3,240 k-points) on 16 vCPUs (AMD EPYC)."]}}